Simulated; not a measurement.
{"formula": "PdPt15Zn4", "space_group": "P4/mmm", "property": "plasma frequency and Fermi velocity", "method": {"name": "r²SCAN", "program": "The DFT code and BoltzTraP2 26.3.1", "known_error": "In our tests on 28 metals, its plasma frequencies missed the measured ones by 13% in the median and were mostly too high, most of all in the magnets Fe and FeSn, at 1.7 and 2.6 times the measured."}, "notes": ["BoltzTraP2 interpolated the bands from 3250 irreducible k-points. The sums over the Fermi surface are at 300 K, without spin–orbit coupling. The plasma frequency is Drude's, unscreened. All electrons are taken to have one mean free path λ, which isn't calculated. Correlations that make electrons heavier are left out."], "structure": {"cell": {"a": 3.9, "c": 19.518}, "sites": [["Pd", "1a", 0, 0, 0], ["Pt", "1c", 0.5, 0.5, 0], ["Pt", "2e", 0, 0.5, 0.5], ["Pt", "2h", 0.5, 0.5, 0.2011], ["Pt", "2h", 0.5, 0.5, 0.3999], ["Pt", "4i", 0, 0.5, 0.1025], ["Pt", "4i", 0, 0.5, 0.3005], ["Zn", "2g", 0, 0, 0.2013], ["Zn", "2g", 0, 0, 0.4007]], "relaxed_in": "r²SCAN", "starting_structure": "a calculated one from the Alexandria database"}, "values": {"plasma_frequency_eV": 4.89, "rms_fermi_velocity_1e5_m_per_s": 4.04, "resistivity_times_mean_free_path_1e-16_ohm_m2": 9.34, "lowest_plasma_frequency_eV": 4.38, "highest_plasma_frequency_eV": 5.12, "resistivity_times_mean_free_path_along_best_axis_1e-16_ohm_m2": 8.43, "resistivity_times_mean_free_path_along_worst_axis_1e-16_ohm_m2": 11.9}, "ground_state": {"method": "r²SCAN", "program": "dft", "energy_above_hull_meV_per_atom": 0, "magnetic_order": "none"}, "notes_on_the_results": {"notes": ["The plasma frequency is 5.12 eV in the ab plane and 4.38 along c, with a root mean square of 4.89. On their own k-mesh, these sums have 0.83 states per eV and atom at the Fermi level.", "The resistivity times λ is 8.43 × 10⁻¹⁶ Ω m² in the ab plane and 11.9 along c, with a harmonic mean of 9.34."]}, "run_times": {"this_property": ["r²SCAN single point with band energies, 18 runs (20 atoms, 144 k-points): from 8 s (bands at 44 k-points) to 97 s (bands at 320 k-points) on 16 vCPUs, summing to 13 min.", "BoltzTraP2, band interpolation and Boltzmann transport, 5 runs (20 atoms, 17 bands): from 3 s (44 irreducible k-points) to 12 s (1,224 irreducible k-points) on 4 vCPUs (AMD EPYC), summing to 29 s.", "BoltzTraP2, band interpolation and Boltzmann transport (20 atoms, 17 bands, 3,250 irreducible k-points): 74 s on 32 vCPUs (AMD EPYC).", "Together these used 4.2 vCPU-hours."]}}